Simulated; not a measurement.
{"formula": "CoNi3", "space_group": "I4/mmm", "property": "magnetocrystalline anisotropy and orbital moments", "method": {"name": "r²SCAN with spin–orbit coupling, in the projected form, by second variation, summed by tetrahedra", "program": "dft", "known_error": "On 20 ferromagnetic metals in our tests, given their measured structures and orders, it had the measured easy direction for 16 and the anisotropy constant within a factor of two for 10, but another order can reverse its sign. r²SCAN has no unique form for spins that can tilt. On 60 random magnets with small cells, in the DFT code but with smearing, older PAW data and coarser k-meshes, the spin–orbit part in its multicollinear form, which we trust less, differed from the projected form's by a median of 21%, and had the other sign for 6. In the projected form, second variation came within 10% of self-consistent runs for 56 of the 58 of those that had both."}, "notes": ["The anisotropy field is 2K/M, the magnetic hardness is √(K/μ₀M²), and the bound on the energy product is for a coercivity as large as that field.", "The anisotropy is for 0 K, and includes the dipolar energy. We haven't tested the orbital moments against measurements.", "An element's sites are numbered as they come in the structure.", "The remaining notes are on the crystal's structure and ground state.", "r²SCAN puts the magnetic metals Cr, Fe and Co too low in energy beside many of their compounds, so one that has been made can seem unstable, most of all where that element is among its competing phases.", "r²SCAN can give a metal moments that are too large, or that the real one lacks, and can choose the wrong order."], "structure": {"cell": {"a": 3.467, "c": 7.019}, "sites": [["Co", "2a", 0, 0, 0], ["Ni", "2b", 0, 0, 0.5], ["Ni", "4d", 0, 0.5, 0.25]], "relaxed_in": "r²SCAN", "starting_structure": "a calculated one from the Alexandria database"}, "values": {"anisotropy_constant_MJ_per_m3": 0.78, "anisotropy_energy_meV_per_magnetic_atom": 0.051, "easy_axis": "c", "direction_is_clear_of_the_k_point_error": true, "anisotropy_field_T": 1.8, "magnetic_hardness_parameter": 0.9, "bound_on_the_energy_product_kJ_per_m3": 239, "spin_magnetisation_T": 1.1, "orbital_moments_μB": {"spins along c": {"Co": 0.089, "Ni1": 0.052, "Ni2": 0.052}, "spins along a": {"Co": 0.078, "Ni1": 0.057, "Ni2": 0.046}}}, "measured": ["Measured on CoNi3 (alloy, Fm-3m): saturation moment per atom 0.9625 μB (magnetic induction).", "Measured on Co0.25Ni0.75 (alloy, fcc, Fm-3m): saturation moment per atom 0.876 μB (298 K).", "Measured on Ni3Co (Fm-3m): saturation moment per atom 0.9 μB (extrapolated to 0 K and infinite field, magnetic induction)."], "ground_state": {"method": "r²SCAN", "program": "dft", "energy_above_hull_meV_per_atom": 25, "magnetic_order": "ferromagnetic"}, "notes_on_the_results": {"notes": ["Spin–orbit coupling is added to the collinear state by second variation. In r²SCAN the spin moments within atomic spheres are Co 1.96, Ni1 0.78, Ni2 0.79 μB. The magnetic atoms are taken to be those of Co, Ni1 and Ni2.", "The easy axis is c. Spins at right angles to it, along a, cost 0.051 meV per magnetic atom more, so K = 0.78 MJ/m³, to within about 0.03 from the k-points and how they are summed.", "In meV per magnetic atom, the energy along a less that along c is made of +0.048 from spin–orbit coupling in second variation with smearing, +0.003 from removing the smearing and +0.000 from the dipolar fields between the atoms (without a sample's shape). Half the change in each element's spin–orbit energy is Co +0.048, Ni −0.001. That splits what two elements cause together equally between them, and would add up to the first part if second order were exact.", "Orbital moments are means over a site's atoms, projected on orthogonalised (Löwdin) atomic orbitals, in second variation, and positive where parallel to the atom's spin.", "The dipolar part is summed over the spin density of the run without spin–orbit coupling. It leaves out each atom's field on itself, taking an atom to be all the points that lie nearest to it.", "In its projected form, r²SCAN sees the spin density only along the direction that is being tested, so a tilt of the spins away from that direction has no exchange field.", "The finest k-mesh has 6,912 points. The directions' energies are summed on it by tetrahedra, which have no smearing but converge more slowly with the k-mesh. The density, the spin and orbital moments and the elements' shares have a Gaussian smearing of 0.1 eV. The PAW data and the cutoff, of 561 eV, are the defaults of the DFT code.", "The remaining notes are on the crystal's structure and ground state.", "Another structure of this formula, one built by analogy with a form of CoPt₃, in space group R-3m, lies 9 meV per atom below the crystal."]}, "run_times": {"this_property": ["r²SCAN single point (4 atoms, 864 k-points, spin-polarised): 13 s on 4 vCPUs (Intel Xeon).", "NumPy and SciPy, dipolar sum over the spin density: 2 s on 4 vCPUs (Intel Xeon).", "r²SCAN single point with force-theorem magnetic anisotropy, continued from the converged state (4 atoms, 864 k-points, 6,912-point k-mesh for the non-self-consistent bands, spin-polarised): 72 s on 4 vCPUs (Intel Xeon).", "Together these used 5.8 vCPU-minutes."]}}